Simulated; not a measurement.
{"material": "amorphous Mg₀.₆Ga₀.₄O₁.₂ on monolayer WSe₂", "family": "amorphous insulators on monolayer channels", "design": {"channel": "WSe2", "host": "Mg", "guest": "Ga", "share": 0.4, "nitrogen": 0}, "what": "one periodic stack of amorphous Mg₀.₆Ga₀.₄O₁.₂ and monolayer WSe₂, with two interfaces", "formula": "Ga28Mg42W12H8O88Se24", "method": "A stack is periodic, with one perfect trigonal prismatic sheet of 12 formula units between the two faces of a film of the insulator. The film was melted and quenched alone by the learned potential PET-MAD, with every mass set to 25 u, and four hydrogens on each face, which extra anions balance (two H₂O in an oxide). Restraints kept it within 21 Å, the anions apart, and each hydrogen on an anion near its face. That potential, with D3's dispersion, laid the sheet on the film and set the stack's height. Then r²SCAN+rVV10 relaxed its atoms for up to about eight steps at Γ, and r²SCAN at one other k-point lined up the sheet and the film's middle by the potentials at their atoms. The insulator's edges are medians over 6 cells of the glass alone, which PET-MAD quenched and r²SCAN relaxed. They are from PBE0 with 1/ε∞ of exact exchange, in one snapshot of PET-MAD's zero-point and 300 K vibrations. The sheet is cut from the 2H crystal, as r²SCAN+rVV10 relaxes that. Its edges are the free sheet's in HSE06, each moved as spin–orbit coupling moves r²SCAN's. The code is our DFT code, but for the crystal, the spin–orbit shifts and the glass's ε∞, which are VASP's.", "check_against_measurements": {"summary": "This method failed its check, against 20 barriers for holes by photoemission on MoS₂ and WS₂ of one or more layers. A change of insulator was 1.31 eV off (root mean square), where 0.5 was allowed and predicting no change gives 1.28. The values were 1.0 eV off, and the worst, one each of TiO₂ and ZnO, 2.5 eV. Three changes of channel on silica were 0.95 eV off, against 0.57. Six conduction edges by internal photoemission were from 0.4 eV too low to 1.4 eV too high. These figures are from before hydrogen was tethered to the anions in the melt. The channel's gap, which the barrier for electrons subtracts, is unchecked, as are the density, the permittivity and the bonds.", "properties": {}}, "caveats": ["The barriers rest on the dipoles of the film's faces, which the potential and the assumed amount of hydrogen set, and the standard errors leave that out. The potential feels no long-range field, and nothing keeps a film unpolarised. So a stack's barriers are for the film's middle, between faces whose own can differ by 2 eV. An insulator that is grown on a sheet may meet it quite differently, and its screening of the sheet's gap isn't included.", "A stack has a gap if r²SCAN gives it over 0.3 eV at its one k-point. The others are averaged in, and the mean is unsound if they are the majority.", "By our own rule, a cell is partly crystallised if its cations' strongest Bragg peak is over half a perfect crystal's. Glassy ones have 0.15 to 0.4 of it, and some lie between.", "The hybrid's gaps of these glasses can miss those of real films by about 2 eV either way. Silica's is 9.9 eV against a measured 8.9 (Afanas'ev and Stesmans, 2000).", "The quick quench leaves defects in some films, such as molecules of water, or silicon with under four anions."], "this_stack": {"electron_barrier_ev": 0.761, "hole_barrier_ev": 2.791, "r2scan_gap_at_one_k_point_ev": 2.211}, "mean_of_all_stacks": {"electron_barrier_ev": 1.12, "hole_barrier_ev": 2.432, "percent_with_a_gap": 100.0}, "partly_crystallised": false, "strongest_bragg_peak_of_the_cations": 0.214, "closest_pair_across_without_hydrogen": {"atoms": "Se–O", "angstrom": 3.13}, "hydrogens_on_no_anion": 0, "oxygens_with_two_or_more_hydrogens": 0, "quench_ps": 14.7, "structure_from_learned_potential": {"lattice_angstrom": [[11.424, 0.0, 0.0], [-5.712, 9.894, 0.0], [0.0, 0.0, 26.788]], "sites_fractional": [["W", 0.1776, 0.6712, 0.0592], ["Se", 0.8453, 0.34, 0.9976], ["Se", 0.8442, 0.3372, 0.1214], ["W", 0.3443, 0.0042, 0.0594], ["Se", 0.0101, 0.6709, 0.9975], ["Se", 0.0114, 0.6709, 0.1217], ["W", 0.1775, 0.1702, 0.0598], ["Se", 0.8422, 0.8346, 0.9984], ["Se", 0.8437, 0.8379, 0.1216], ["W", 0.3445, 0.5046, 0.0596], ["Se", 0.012, 0.171, 0.9971], ["Se", 0.0104, 0.1708, 0.1213], ["W", 0.5094, 0.8361, 0.0586], ["Se", 0.1781, 0.5043, 0.9972], ["Se", 0.1772, 0.5045, 0.1213], ["W", 0.5113, 0.3375, 0.0598], ["Se", 0.1776, 0.0037, 0.9978], ["Se", 0.1777, 0.0037, 0.1219], ["W", 0.6756, 0.6689, 0.0601], ["Se", 0.3447, 0.3372, 0.9983], ["Se", 0.3438, 0.3376, 0.1218], ["W", 0.8457, 0.0043, 0.0588], ["Se", 0.5107, 0.6696, 0.9971], ["Se", 0.5099, 0.6718, 0.1217], ["W", 0.6772, 0.1726, 0.0587], ["Se", 0.3435, 0.8377, 0.9967], ["Se", 0.3448, 0.8374, 0.121], ["W", 0.8434, 0.5046, 0.0598], ["Se", 0.5101, 0.1711, 0.9969], ["Se", 0.5111, 0.1702, 0.1215], ["W", 0.011, 0.8373, 0.0598], ["Se", 0.6769, 0.5037, 0.9975], ["Se", 0.6771, 0.5037, 0.1224], ["W", 0.0113, 0.3377, 0.0592], ["Se", 0.6775, 0.0037, 0.9971], ["Se", 0.6783, 0.0053, 0.1186], ["O", 0.2444, 0.8993, 0.758], ["O", 0.4551, 0.7578, 0.2941], ["Mg", 0.8044, 0.5156, 0.673], ["Mg", 0.0923, 0.9388, 0.7523], ["O", 0.7853, 0.1554, 0.6519], ["O", 0.8058, 0.1537, 0.8996], ["Mg", 0.8041, 0.8649, 0.5196], ["Mg", 0.5663, 0.2275, 0.4294], ["Mg", 0.9332, 0.0796, 0.6793], ["O", 0.9803, 0.766, 0.7093], ["Mg", 0.7254, 0.1101, 0.5038], ["O", 0.9804, 0.6737, 0.4368], ["Ga", 0.1625, 0.4557, 0.7393], ["O", 0.36, 0.4446, 0.528], ["Ga", 0.4368, 0.886, 0.2543], ["O", 0.8722, 0.2881, 0.484], ["O", 0.1302, 0.0221, 0.4361], ["O", 0.9863, 0.6761, 0.3036], ["Mg", 0.1038, 0.1341, 0.8653], ["O", 0.322, 0.6195, 0.5959], ["O", 0.8205, 0.0396, 0.5498], ["Ga", 0.5461, 0.542, 0.5207], ["O", 0.78, 0.248, 0.7959], ["O", 0.4393, 0.7191, 0.4701], ["O", 0.3317, 0.2729, 0.6012], ["O", 0.262, 0.8106, 0.2353], ["Mg", 0.4014, 0.948, 0.7106], ["O", 0.6046, 0.4385, 0.5544], ["O", 0.5445, 0.0858, 0.4778], ["Ga", 0.4772, 0.8258, 0.813], ["O", 0.7875, 0.999, 0.7361], ["O", 0.9745, 0.5237, 0.6515], ["O", 0.5859, 0.1374, 0.7251], ["O", 0.7804, 0.7769, 0.4534], ["Ga", 0.9977, 0.4176, 0.525], ["O", 0.1044, 0.5743, 0.7529], ["Mg", 0.7126, 0.059, 0.3895], ["O", 0.4033, 0.2518, 0.4713], ["Mg", 0.7145, 0.9789, 0.6141], ["O", 0.4243, 0.0335, 0.6312], ["Ga", 0.9437, 0.834, 0.6527], ["O", 0.8272, 0.9001, 0.6425], ["O", 0.0594, 0.1811, 0.6252], ["Mg", 0.9981, 0.8179, 0.8543], ["O", 0.0214, 0.4237, 0.8409], ["O", 0.7078, 0.6914, 0.2886], ["O", 0.9484, 0.8806, 0.3628], ["Ga", 0.4639, 0.9012, 0.4584], ["O", 0.1954, 0.8748, 0.8613], ["Mg", 0.4165, 0.3892, 0.422], ["Ga", 0.3192, 0.8601, 0.6024], ["Mg", 0.0972, 0.6691, 0.3761], ["Mg", 0.6188, 0.1778, 0.6404], ["Mg", 0.5858, 0.3234, 0.7338], ["O", 0.1996, 0.1139, 0.8076], ["O", 0.2443, 0.631, 0.3876], ["Mg", 0.1924, 0.1338, 0.6479], ["O", 0.0539, 0.3599, 0.5775], ["Mg", 0.9723, 0.8467, 0.4416], ["Mg", 0.2614, 0.5419, 0.4466], ["O", 0.3763, 0.1134, 0.393], ["O", 0.153, 0.7764, 0.5651], ["Mg", 0.8392, 0.6759, 0.7651], ["O", 0.5144, 0.5314, 0.639], ["Mg", 0.0946, 0.1825, 0.4306], ["Ga", 0.482, 0.5272, 0.7077], ["Mg", 0.783, 0.173, 0.7274], ["O", 0.3157, 0.6813, 0.8329], ["O", 0.659, 0.3885, 0.2801], ["O", 0.6572, 0.2164, 0.564], ["Mg", 0.9183, 0.48, 0.7916], ["O", 0.4873, 0.2258, 0.803], ["O", 0.4769, 0.8339, 0.7414], ["Mg", 0.3228, 0.0288, 0.8164], ["Ga", 0.5154, 0.3804, 0.6163], ["O", 0.5616, 0.7196, 0.3727], ["O", 0.5624, 0.5548, 0.4527], ["Ga", 0.9715, 0.3244, 0.3421], ["Mg", 0.357, 0.2973, 0.7958], ["O", 0.6684, 0.9463, 0.455], ["O", 0.752, 0.9725, 0.3166], ["O", 0.2381, 0.3726, 0.4199], ["O", 0.7561, 0.5588, 0.3614], ["Mg", 0.0917, 0.192, 0.7649], ["O", 0.2294, 0.8662, 0.3464], ["Mg", 0.9715, 0.6285, 0.5925], ["Mg", 0.9656, 0.3408, 0.6451], ["Ga", 0.6279, 0.786, 0.3074], ["Mg", 0.9497, 0.0474, 0.3399], ["Mg", 0.7525, 0.5882, 0.4336], ["Mg", 0.6746, 0.7059, 0.6233], ["Mg", 0.9045, 0.4523, 0.4409], ["O", 0.0868, 0.0758, 0.711], ["O", 0.3229, 0.5413, 0.6992], ["O", 0.6437, 0.6795, 0.7268], ["O", 0.288, 0.8811, 0.4642], ["O", 0.4243, 0.4063, 0.3482], ["Ga", 0.5927, 0.146, 0.7982], ["Ga", 0.7159, 0.3738, 0.5278], ["O", 0.0077, 0.2934, 0.7153], ["Mg", 0.2152, 0.4813, 0.8454], ["Mg", 0.0985, 0.6825, 0.6983], ["O", 0.134, 0.3838, 0.3121], ["Ga", 0.4024, 0.7307, 0.3605], ["O", 0.119, 0.5454, 0.4839], ["O", 0.4787, 0.0434, 0.2888], ["Mg", 0.4511, 0.724, 0.5446], ["O", 0.1405, 0.1597, 0.3534], ["Ga", 0.1544, 0.822, 0.2818], ["O", 0.6256, 0.7165, 0.5502], ["O", 0.288, 0.065, 0.5338], ["O", 0.9178, 0.1677, 0.3851], ["O", 0.2799, 0.7774, 0.6652], ["O", 0.1177, 0.9642, 0.2785], ["Ga", 0.3021, 0.2504, 0.527], ["O", 0.8433, 0.3016, 0.2953], ["O", 0.1099, 0.9472, 0.6238], ["Mg", 0.4718, 0.0758, 0.5467], ["Ga", 0.6122, 0.7553, 0.4394], ["O", 0.4414, 0.3669, 0.7319], ["O", 0.6072, 0.9345, 0.2307], ["O", 0.2277, 0.3299, 0.8825], ["Ga", 0.2421, 0.3445, 0.3469], ["Ga", 0.8603, 0.7244, 0.3284], ["Mg", 0.1736, 0.727, 0.8074], ["Ga", 0.0007, 0.1706, 0.5619], ["O", 0.7726, 0.4827, 0.7449], ["Mg", 0.596, 0.4983, 0.3177], ["Mg", 0.1261, 0.7187, 0.4888], ["O", 0.9687, 0.6624, 0.8155], ["O", 0.6453, 0.8435, 0.8214], ["Ga", 0.8986, 0.2477, 0.8455], ["O", 0.4796, 0.9877, 0.8283], ["Ga", 0.1227, 0.9277, 0.5565], ["O", 0.1183, 0.1901, 0.5121], ["Mg", 0.1702, 0.0096, 0.3606], ["Ga", 0.3799, 0.69, 0.6577], ["O", 0.8955, 0.5002, 0.5405], ["Mg", 0.6518, 0.2106, 0.3002], ["Ga", 0.6302, 0.8344, 0.7206], ["Ga", 0.2952, 0.0514, 0.4576], ["O", 0.9151, 0.8623, 0.7956], ["O", 0.4595, 0.8951, 0.5576], ["Ga", 0.4284, 0.0148, 0.3553], ["O", 0.711, 0.4036, 0.4591], ["Mg", 0.2619, 0.4288, 0.5909], ["O", 0.4842, 0.9063, 0.3868], ["O", 0.0018, 0.9592, 0.8973], ["O", 0.8319, 0.6637, 0.6237], ["O", 0.6295, 0.1699, 0.3715], ["O", 0.9543, 0.1277, 0.8211], ["Mg", 0.8525, 0.4742, 0.3177], ["O", 0.9625, 0.4665, 0.3736], ["O", 0.9719, 0.8581, 0.5211], ["O", 0.5687, 0.8106, 0.6513], ["Ga", 0.818, 0.9493, 0.8028], ["O", 0.2263, 0.3796, 0.7851], ["O", 0.6258, 0.3498, 0.6567], ["H", 0.6644, 0.3982, 0.2444], ["H", 0.7346, 0.0099, 0.2865], ["H", 0.1727, 0.0313, 0.2542], ["H", 0.6375, 0.978, 0.1987], ["H", 0.2647, 0.345, 0.9158], ["H", 0.7809, 0.2063, 0.9205], ["H", 0.2317, 0.8703, 0.8932], ["H", 0.9276, 0.9451, 0.9181]]}, "structure_after_r2scan": {"lattice_angstrom": [[11.424, 0.0, 0.0], [-5.712, 9.894, 0.0], [0.0, 0.0, 26.788]], "sites_fractional": [["W", 0.2571, 0.6473, 0.0665], ["Se", 0.926, 0.3158, 0.0044], ["Se", 0.9247, 0.3136, 0.1293], ["W", 0.4235, 0.9796, 0.0665], ["Se", 0.0905, 0.6472, 0.0043], ["Se", 0.0915, 0.6474, 0.1297], ["W", 0.2583, 0.1474, 0.0665], ["Se", 0.9235, 0.811, 0.0051], ["Se", 0.9248, 0.8146, 0.1295], ["W", 0.4246, 0.4812, 0.0669], ["Se", 0.0916, 0.1483, 0.0045], ["Se", 0.0911, 0.1471, 0.1288], ["W", 0.592, 0.8149, 0.0664], ["Se", 0.2582, 0.4811, 0.0044], ["Se", 0.2577, 0.4813, 0.1292], ["W", 0.5914, 0.3149, 0.0668], ["Se", 0.2571, 0.9799, 0.0042], ["Se", 0.2582, 0.9812, 0.1292], ["W", 0.7571, 0.6468, 0.0676], ["Se", 0.425, 0.3147, 0.0044], ["Se", 0.4243, 0.3142, 0.1291], ["W", 0.9245, 0.9801, 0.0662], ["Se", 0.5918, 0.6475, 0.0046], ["Se", 0.5905, 0.6484, 0.1295], ["W", 0.7597, 0.147, 0.0661], ["Se", 0.4243, 0.8138, 0.0039], ["Se", 0.4238, 0.8129, 0.1284], ["W", 0.9248, 0.481, 0.0672], ["Se", 0.5913, 0.1475, 0.0047], ["Se", 0.5918, 0.1473, 0.1281], ["W", 0.0914, 0.8136, 0.0671], ["Se", 0.7582, 0.4813, 0.0048], ["Se", 0.7577, 0.4803, 0.1297], ["W", 0.0915, 0.3147, 0.0668], ["Se", 0.7586, 0.9804, 0.0031], ["Se", 0.7597, 0.9805, 0.1285], ["O", 0.2268, 0.9026, 0.7572], ["O", 0.4471, 0.7728, 0.2896], ["Mg", 0.7858, 0.521, 0.6722], ["Mg", 0.0754, 0.944, 0.7521], ["O", 0.7671, 0.1588, 0.6509], ["O", 0.7761, 0.1663, 0.9015], ["Mg", 0.7864, 0.8687, 0.5167], ["Mg", 0.5481, 0.2321, 0.4278], ["Mg", 0.9171, 0.0878, 0.6779], ["O", 0.9631, 0.7717, 0.7088], ["Mg", 0.7079, 0.1138, 0.5013], ["O", 0.9625, 0.6783, 0.4344], ["Ga", 0.145, 0.4586, 0.7378], ["O", 0.3425, 0.4468, 0.5264], ["Ga", 0.4242, 0.9002, 0.2513], ["O", 0.8553, 0.2916, 0.4821], ["O", 0.112, 0.0264, 0.4338], ["O", 0.9702, 0.6814, 0.2998], ["Mg", 0.0873, 0.1358, 0.866], ["O", 0.3042, 0.6194, 0.594], ["O", 0.802, 0.0424, 0.5481], ["Ga", 0.5279, 0.5453, 0.5186], ["O", 0.7611, 0.2498, 0.7956], ["O", 0.4206, 0.7236, 0.4676], ["O", 0.3152, 0.2777, 0.6003], ["O", 0.2489, 0.8181, 0.2321], ["Mg", 0.3844, 0.9507, 0.7099], ["O", 0.5877, 0.4439, 0.5531], ["O", 0.5259, 0.089, 0.4759], ["Ga", 0.4618, 0.83, 0.8126], ["O", 0.7715, 0.0041, 0.7362], ["O", 0.9562, 0.5288, 0.6506], ["O", 0.5684, 0.142, 0.7244], ["O", 0.7628, 0.7818, 0.4505], ["Ga", 0.98, 0.422, 0.523], ["O", 0.0866, 0.577, 0.7519], ["Mg", 0.696, 0.0656, 0.3873], ["O", 0.3853, 0.2555, 0.4692], ["Mg", 0.6967, 0.9831, 0.6124], ["O", 0.406, 0.0367, 0.6307], ["Ga", 0.9257, 0.8396, 0.6523], ["O", 0.8082, 0.9049, 0.6427], ["O", 0.0421, 0.1825, 0.623], ["Mg", 0.9816, 0.8218, 0.8546], ["O", 0.0027, 0.4236, 0.8405], ["O", 0.6922, 0.6967, 0.2858], ["O", 0.9316, 0.8855, 0.3598], ["Ga", 0.4455, 0.9052, 0.4556], ["O", 0.1784, 0.8784, 0.8609], ["Mg", 0.3981, 0.3941, 0.4202], ["Ga", 0.3005, 0.8645, 0.6015], ["Mg", 0.0812, 0.6745, 0.3735], ["Mg", 0.5999, 0.1818, 0.6391], ["Mg", 0.5686, 0.328, 0.7331], ["O", 0.1797, 0.1155, 0.8072], ["O", 0.2293, 0.6365, 0.3831], ["Mg", 0.1754, 0.1377, 0.6468], ["O", 0.0336, 0.362, 0.5757], ["Mg", 0.9543, 0.851, 0.4388], ["Mg", 0.2424, 0.5484, 0.4429], ["O", 0.3571, 0.1168, 0.391], ["O", 0.1351, 0.7811, 0.5637], ["Mg", 0.8237, 0.6805, 0.7649], ["O", 0.5015, 0.5378, 0.6388], ["Mg", 0.0776, 0.1874, 0.4285], ["Ga", 0.4664, 0.5332, 0.7072], ["Mg", 0.7652, 0.1774, 0.7268], ["O", 0.2989, 0.6836, 0.8312], ["O", 0.6428, 0.3951, 0.2777], ["O", 0.6378, 0.2203, 0.5625], ["Mg", 0.9022, 0.4832, 0.7913], ["O", 0.4685, 0.2289, 0.8027], ["O", 0.4646, 0.8414, 0.7412], ["Mg", 0.3048, 0.0317, 0.8159], ["Ga", 0.4989, 0.3861, 0.615], ["O", 0.5444, 0.7253, 0.3699], ["O", 0.5446, 0.5594, 0.4506], ["Ga", 0.9545, 0.3286, 0.3391], ["Mg", 0.3375, 0.2999, 0.7953], ["O", 0.6508, 0.9505, 0.4524], ["O", 0.7373, 0.979, 0.3126], ["O", 0.2199, 0.3778, 0.4177], ["O", 0.7404, 0.5644, 0.3589], ["Mg", 0.0702, 0.1939, 0.7654], ["O", 0.2126, 0.8702, 0.3434], ["Mg", 0.9538, 0.6336, 0.5913], ["Mg", 0.9454, 0.3469, 0.6434], ["Ga", 0.615, 0.7926, 0.3059], ["Mg", 0.9334, 0.0527, 0.3371], ["Mg", 0.7357, 0.5924, 0.4314], ["Mg", 0.6581, 0.711, 0.6205], ["Mg", 0.8877, 0.4554, 0.4381], ["O", 0.0697, 0.0812, 0.7103], ["O", 0.3063, 0.5458, 0.6985], ["O", 0.6265, 0.6858, 0.7274], ["O", 0.2693, 0.8847, 0.4615], ["O", 0.4074, 0.4129, 0.3464], ["Ga", 0.5736, 0.1486, 0.7973], ["Ga", 0.6981, 0.3783, 0.5264], ["O", 0.9885, 0.2963, 0.7139], ["Mg", 0.1967, 0.4832, 0.8442], ["Mg", 0.0805, 0.6862, 0.6974], ["O", 0.1173, 0.3892, 0.3091], ["Ga", 0.387, 0.7387, 0.356], ["O", 0.099, 0.5499, 0.4809], ["O", 0.4584, 0.0536, 0.2866], ["Mg", 0.4313, 0.7268, 0.5423], ["O", 0.1239, 0.1646, 0.3509], ["Ga", 0.1387, 0.827, 0.2785], ["O", 0.6075, 0.7204, 0.5478], ["O", 0.2699, 0.0687, 0.5323], ["O", 0.9004, 0.1727, 0.3823], ["O", 0.2626, 0.7795, 0.6641], ["O", 0.1036, 0.97, 0.2753], ["Ga", 0.2848, 0.2535, 0.5253], ["O", 0.8252, 0.3053, 0.2926], ["O", 0.091, 0.951, 0.6225], ["Mg", 0.4535, 0.0789, 0.5449], ["Ga", 0.5936, 0.7588, 0.4369], ["O", 0.4255, 0.3732, 0.7319], ["O", 0.5943, 0.9649, 0.2241], ["O", 0.2138, 0.333, 0.8814], ["Ga", 0.2246, 0.3496, 0.3447], ["Ga", 0.8449, 0.7292, 0.3254], ["Mg", 0.1579, 0.7309, 0.8064], ["Ga", 0.9821, 0.1736, 0.5599], ["O", 0.7562, 0.4869, 0.7442], ["Mg", 0.5792, 0.5039, 0.3155], ["Mg", 0.1072, 0.724, 0.4869], ["O", 0.9527, 0.6664, 0.8152], ["O", 0.6297, 0.8523, 0.8254], ["Ga", 0.8761, 0.2484, 0.8467], ["O", 0.4601, 0.9902, 0.8273], ["Ga", 0.1041, 0.9324, 0.5551], ["O", 0.1013, 0.1943, 0.5105], ["Mg", 0.1543, 0.0149, 0.3579], ["Ga", 0.3619, 0.6913, 0.6554], ["O", 0.8773, 0.5028, 0.5402], ["Mg", 0.6336, 0.2176, 0.2986], ["Ga", 0.6154, 0.8409, 0.7178], ["Ga", 0.2767, 0.0552, 0.4556], ["O", 0.8976, 0.8668, 0.796], ["O", 0.4393, 0.8975, 0.5563], ["Ga", 0.4106, 0.0204, 0.3531], ["O", 0.6944, 0.4082, 0.4577], ["Mg", 0.2411, 0.4284, 0.5885], ["O", 0.4676, 0.9122, 0.3839], ["O", 0.9857, 0.9613, 0.8993], ["O", 0.8148, 0.6696, 0.6227], ["O", 0.6127, 0.1763, 0.3698], ["O", 0.9347, 0.1298, 0.8233], ["Mg", 0.8372, 0.4802, 0.3145], ["O", 0.9466, 0.4718, 0.3707], ["O", 0.9542, 0.8622, 0.519], ["O", 0.5503, 0.8145, 0.6495], ["Ga", 0.7989, 0.9524, 0.8029], ["O", 0.2065, 0.3813, 0.7841], ["O", 0.6079, 0.354, 0.6559], ["H", 0.647, 0.4032, 0.2419], ["H", 0.7201, 0.0175, 0.2826], ["H", 0.1585, 0.0363, 0.2507], ["H", 0.6261, 0.0428, 0.2027], ["H", 0.2501, 0.3524, 0.9147], ["H", 0.736, 0.2171, 0.9142], ["H", 0.2168, 0.8744, 0.8923], ["H", 0.9095, 0.9468, 0.9191]]}, "definitions": "The barrier for holes is the channel's valence edge less the insulator's, and that for electrons is the insulator's conduction edge less the channel's. By our own rule, the glass's valence edge passes over one filled level for every 20 anions, which in oxides usually puts it 0.2 to 0.7 eV under the highest, and with nitrogen can put it further. Its conduction edge passes over up to as many empty levels that are spread over fewer than ten atoms.", "run_times": ["r²SCAN and HSE06 on the channel in our DFT code, 2 runs (3 to 12 atoms): 24 to 45 s each on 16 vCPUs (AMD EPYC, Intel Xeon).", "melt, quench and vibrations of the glass with PET-MAD, 6 runs (132 atoms): 2,598 to 3,046 s each on 4 vCPUs (AMD EPYC).", "r²SCAN relaxation of the glass in our DFT code, 6 runs (132 atoms): 172 to 951 s each on 16 vCPUs (AMD EPYC, Intel Xeon).", "levels of the glass in our DFT code, once with HSE06 and twice with dielectric-dependent PBE0, 6 runs (132 atoms): 370 to 1,791 s each on 16 vCPUs (AMD EPYC, Intel Xeon).", "melt and quench of the film with PET-MAD, 16 runs (166 atoms): 1,949 to 3,165 s each on 4 vCPUs (AMD EPYC).", "relaxation of the sheet on the film with PET-MAD and D3, 16 runs (202 atoms): 520 to 749 s each on 4 vCPUs (AMD EPYC).", "r²SCAN+rVV10 relaxation of the stack in our DFT code, 16 runs (202 atoms): 81 to 193 s each on 16 vCPUs (AMD EPYC, Intel Xeon)."]}